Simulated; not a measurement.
{"formula": "La2ZnScS5", "space_group": "Cmc2_1", "property": "band gap", "method": {"name": "HSE06, without phonons or spin–orbit coupling", "program": "dft", "known_error": "In our tests HSE06 closed several narrow gaps, of up to 0.3 eV, and an optical one of 0.75 eV. A zero can also be false where the real crystal has a lower symmetry."}, "notes": ["The calculation keeps the crystal's symmetry, so it could miss a gap that needs orbitals or charges to order, or atoms to pair."], "structure": {"cell": {"a": 3.893, "b": 16.856, "c": 11.851}, "sites": [["La", "4a", 0, 0.1172, 0], ["La", "4a", 0, 0.1327, 0.3754], ["Zn", "4a", 0, 0.4481, 0.2396], ["Sc", "4a", 0, 0.2007, 0.6722], ["S", "4a", 0, 0.0475, 0.6377], ["S", "4a", 0, 0.2912, 0.025], ["S", "4a", 0, 0.3117, 0.323], ["S", "4a", 0, 0.3528, 0.6837], ["S", "4a", 0, 0.4959, 0.9136]], "relaxed_in": "r²SCAN", "starting_structure": "a calculated one from the Alexandria database"}, "values": {"band_gap_eV": 0.0}, "ground_state": {"method": "r²SCAN", "program": "dft", "energy_above_hull_meV_per_atom": 51, "band_gap_eV": 0.0, "magnetic_order": "none"}, "run_times": {"this_property": ["HSE06 single point with band energies (18 atoms, 81 k-points, bands at 11 k-points): 40 s on 32 vCPUs (AMD EPYC)."]}}